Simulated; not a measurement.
{"formula": "ThSnI6", "space_group": "P-31c", "property": "spin–orbit splittings at the band edges", "method": {"name": "r²SCAN with spin–orbit coupling", "program": "dft", "known_error": "In our tests on 11 semiconductors with no atom heavier than tellurium, r²SCAN's split-off energies were typically 5% under the measured ones (in Carrier and Wei, arXiv:cond-mat/0403409), while its gaps are usually too narrow, and its spin splittings have had only one test against measurement (Sakano et al., arXiv:1205.3005)."}, "notes": ["The bands, and so the gap, were made self-consistent with spin–orbit coupling, with no atom moved.", "The crystal has an inversion, which with time reversal keeps every level twofold, so no band's spins are split.", "The remaining notes are on the crystal's structure and ground state.", "The gap of a halide in r²SCAN+rVV10 is typically 25 to 35% too narrow, by our tests.", "With spin–orbit coupling a gap in r²SCAN+rVV10 is usually too narrow, so it needn't be nearer the real one than the gap without."], "structure": {"cell": {"a": 7.571, "c": 13.997}, "sites": [["Th", "2c", "1/3", "2/3", 0.25], ["Sn", "2b", 0, 0, 0], ["I", "12i", -0.0092, 0.3415, 0.1257]], "relaxed_in": "r²SCAN+rVV10", "starting_structure": "a calculated one from the Materials Project"}, "values": {"r²SCAN_gap_without_the_coupling_eV": 2.06, "r²SCAN_gap_with_the_coupling_eV": 1.95, "valence_top_at": "Γ", "conduction_bottom_at": "M", "valence_spin_splitting_meV": 0, "valence_spin_splitting_coefficient_α_eV_Å": 0, "conduction_spin_splitting_meV": 0, "conduction_spin_splitting_coefficient_α_eV_Å": 0}, "ground_state": {"method": "r²SCAN+rVV10", "program": "dft", "energy_above_hull_meV_per_atom": 39, "magnetic_order": "none"}, "notes_on_the_results": {"notes": ["Without the coupling, neither edge is a threefold level that lies clear of the other bands, so no split-off energy is given."]}, "run_times": {"this_property": ["r²SCAN single point, 2 runs (16 atoms): 15 s (18 k-points) and 24 s (75 k-points) on 4 vCPUs (AMD EPYC).", "r²SCAN single point with band energies, 2 runs (16 atoms, 18 k-points): 10 s (bands at 20 k-points) and 16 s (bands at 30 k-points) on 16 vCPUs (AMD EPYC).", "r²SCAN+SOC single point with band energies (16 atoms, 18 k-points, with a search for the band edges over many further k-points): 23 s on 16 vCPUs (AMD EPYC).", "Together these used 16 vCPU-minutes."]}}